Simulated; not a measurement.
{"formula": "Cr6Rh5Pt", "space_group": "Immm", "property": "altermagnetism and spin splitting", "method": {"name": "r²SCAN", "program": "dft", "known_error": "Its classing of a given order agreed with a second analysis for all 137 antiferromagnets in our tests, so it is as sure as the calculated order and structure."}, "notes": ["The values leave out spin–orbit coupling.", "The remaining notes are on the crystal's structure and ground state.", "r²SCAN puts the magnetic metals Cr, Fe and Co too low in energy beside many of their compounds, so one that has been made can seem unstable, most of all where that element is among its competing phases.", "r²SCAN can give a metal moments that are too large, or that the real one lacks, and can choose the wrong order.", "r²SCAN's large moments on Cr made several metals' volumes over 5% too large in our tests."], "structure": {"cell": {"a": 3.852, "b": 7.393, "c": 11.566}, "sites": [["Cr", "4g", 0, 0.2467, 0], ["Cr", "8l", 0, 0.2519, 0.3326], ["Rh", "2b", 0, 0.5, 0.5], ["Rh", "4i", 0, 0, 0.1672], ["Rh", "4j", 0.5, 0, 0.3324], ["Pt", "2c", 0.5, 0.5, 0]], "relaxed_in": "r²SCAN", "starting_structure": "a calculated one from the Alexandria database"}, "values": {"is_altermagnet": false, "largest_spin_moment_within_a_sphere_μB": 2.94}, "ground_state": {"method": "r²SCAN", "program": "dft", "energy_above_hull_meV_per_atom": 5, "magnetic_order": "antiferromagnetic"}, "notes_on_the_results": {"notes": ["In the calculated order, spins are opposed in all of the Cr2–Cr2 pairs at 2.71 Å and in all of the Cr1–Cr2 pairs at 2.73 Å. An element's sites are numbered as they come in the structure. The real crystal's pattern can be another.", "It isn't an altermagnet, since a translation takes one spin's atoms to the other's, which makes the two spins' bands the same at every k-point. None of the orders that were searched is one."]}}